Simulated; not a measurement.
{"series": "On FeCl₂(10-14), one Fe atom takes one CH₃ after another", "what_changes": "their number", "about": "These values are gathered from the members' own records, and the series may have further members that aren't given here. A pair of members is compared in the methods that have both. The methods disagree on it if two put it in opposite orders, each by more than any stated margin, and it's otherwise too close to tell if one is within that margin. Signs are counted likewise. A percentage is null where the mean size is within the margin. Agreement between methods doesn't show that they're right.", "quantities": [{"quantity": "the energy to take up the last ligand from its acid, in eV", "methods_and_checks": ["A model of a step in thermal atomic layer etching. Materials and reagents are varied systematically, so this pair needn't be a known or workable etch. Each value is the energy of its equation's right side less the left, so a large positive one is a very unfavourable step. What isn't in square brackets is a gas. Each gas is the one written molecule, though some would condense or form dimers, as those of Al and Ga do strongly. Plane-wave PAW DFT, with no zero-point terms. Learned potentials proposed the structures, r²SCAN+rVV10 converged them, and any other method is a single point on those. RPBE has no dispersion term, so can put a state that dispersion binds, as it does a large adsorbed molecule, far too high. This sort missed our check against the temperatures at which chlorosilanes and TiCl₄ begin to etch fluoride powders, which tests only an order. Over 17 cases, the energy of an atom's whole removal from one flat face in r²SCAN+rVV10 put 28 of 38 like pairs (74%) in the measured order, where the mark was 75% and chance gives 50%. Those cases rest on seven slabs, and no other ligand or sort of surface was tested. With two or more ligands on the atom, one search alone can miss a far lower form. "], "members": [{"member": "1", "note": "[surface] + CH₄ → [Fe with 1 CH₃] + HCl. HSE06-D3(BJ), RPBE and rev-vdW-DF2 are less sure here. Its own record lists a doubt.", "r²SCAN+rVV10": 2.46, "HSE06-D3(BJ)": 2.45, "rev-vdW-DF2": 2.37, "RPBE": 2.32}, {"member": "2", "note": "[Fe with 1 CH₃] + CH₄ → [Fe with 2 CH₃] + HCl. In r²SCAN+rVV10 another spin of the surface lies within 0.3 eV, which the other methods didn't calculate and may prefer. HSE06-D3(BJ), RPBE and rev-vdW-DF2 are less sure here. Its own record lists a doubt.", "r²SCAN+rVV10": 2.28, "HSE06-D3(BJ)": 4.11, "rev-vdW-DF2": 1.02, "RPBE": 1.1}], "agreement": {"margin": 0.03, "all methods but RPBE": {"on_each_member's_sign": {"agree": 2, "disagree": 0}, "on_each_pair's_order": {"agree": 0, "disagree": 1}}, "all methods": {"on_each_member's_sign": {"agree": 2, "disagree": 0}, "on_each_pair's_order": {"agree": 0, "disagree": 1}}, "HSE06-D3(BJ) against r²SCAN+rVV10": {"on_each_member's_sign": {"agree": 2, "disagree": 0}, "on_each_pair's_order": {"agree": 0, "disagree": 1}, "mean_difference": 0.91, "mean_absolute_difference_as_percent_of_the_mean_size": 38.8, "mean_absolute_difference_in_changes_between_members_as_percent_of_their_mean_size": 1022.2}, "rev-vdW-DF2 against r²SCAN+rVV10": {"on_each_member's_sign": {"agree": 2, "disagree": 0}, "on_each_pair's_order": {"agree": 1, "disagree": 0}, "mean_difference": -0.675, "mean_absolute_difference_as_percent_of_the_mean_size": 28.5, "mean_absolute_difference_in_changes_between_members_as_percent_of_their_mean_size": 650.0}, "RPBE against r²SCAN+rVV10": {"on_each_member's_sign": {"agree": 2, "disagree": 0}, "on_each_pair's_order": {"agree": 1, "disagree": 0}, "mean_difference": -0.66, "mean_absolute_difference_as_percent_of_the_mean_size": 27.8, "mean_absolute_difference_in_changes_between_members_as_percent_of_their_mean_size": 577.8}}}, {"quantity": "the energy for the atom to leave with its ligands, in eV", "methods_and_checks": ["A model of a step in thermal atomic layer etching. Materials and reagents are varied systematically, so this pair needn't be a known or workable etch. Each value is the energy of its equation's right side less the left, so a large positive one is a very unfavourable step. What isn't in square brackets is a gas. Each gas is the one written molecule, though some would condense or form dimers, as those of Al and Ga do strongly. Plane-wave PAW DFT, with no zero-point terms. Learned potentials proposed the structures, r²SCAN+rVV10 converged them, and any other method is a single point on those. RPBE has no dispersion term, so can put a state that dispersion binds, as it does a large adsorbed molecule, far too high. This sort missed our check against the temperatures at which chlorosilanes and TiCl₄ begin to etch fluoride powders, which tests only an order. Over 17 cases, the energy of an atom's whole removal from one flat face in r²SCAN+rVV10 put 28 of 38 like pairs (74%) in the measured order, where the mark was 75% and chance gives 50%. Those cases rest on seven slabs, and no other ligand or sort of surface was tested. With two or more ligands on the atom, one search alone can miss a far lower form. "], "members": [{"member": "1", "note": "[Fe with 1 CH₃] → [vacancy] + FeCl(CH₃). HSE06-D3(BJ), RPBE and rev-vdW-DF2 are less sure here. Its own record lists a doubt.", "r²SCAN+rVV10": 1.97, "HSE06-D3(BJ)": 3.03, "rev-vdW-DF2": 1.1, "RPBE": -0.19}, {"member": "2", "note": "[Fe with 2 CH₃] → [vacancy] + Fe(CH₃)₂. In r²SCAN+rVV10 another spin of the surface lies within 0.3 eV, which the other methods didn't calculate and may prefer. HSE06-D3(BJ), RPBE and rev-vdW-DF2 are less sure here. Its own record lists a doubt.", "r²SCAN+rVV10": 1.94, "HSE06-D3(BJ)": 1.19, "rev-vdW-DF2": 2.2, "RPBE": 0.84}], "agreement": {"margin": 0.03, "all methods but RPBE": {"on_each_member's_sign": {"agree": 2, "disagree": 0}, "on_each_pair's_order": {"agree": 0, "disagree": 1}}, "all methods": {"on_each_member's_sign": {"agree": 1, "disagree": 1}, "on_each_pair's_order": {"agree": 0, "disagree": 1}}, "HSE06-D3(BJ) against r²SCAN+rVV10": {"on_each_member's_sign": {"agree": 2, "disagree": 0}, "on_each_pair's_order": {"agree": 0, "disagree": 0, "too_close_to_tell": 1}, "mean_difference": 0.155, "mean_absolute_difference_as_percent_of_the_mean_size": 46.3, "mean_absolute_difference_in_changes_between_members_as_percent_of_their_mean_size": 6033.3}, "rev-vdW-DF2 against r²SCAN+rVV10": {"on_each_member's_sign": {"agree": 2, "disagree": 0}, "on_each_pair's_order": {"agree": 0, "disagree": 0, "too_close_to_tell": 1}, "mean_difference": -0.305, "mean_absolute_difference_as_percent_of_the_mean_size": 28.9, "mean_absolute_difference_in_changes_between_members_as_percent_of_their_mean_size": 3766.7}, "RPBE against r²SCAN+rVV10": {"on_each_member's_sign": {"agree": 1, "disagree": 1}, "on_each_pair's_order": {"agree": 0, "disagree": 0, "too_close_to_tell": 1}, "mean_difference": -1.63, "mean_absolute_difference_as_percent_of_the_mean_size": 83.4, "mean_absolute_difference_in_changes_between_members_as_percent_of_their_mean_size": 3533.3}}}, {"quantity": "the energy of the whole removal from this site, in eV", "methods_and_checks": ["A model of a step in thermal atomic layer etching. Materials and reagents are varied systematically, so this pair needn't be a known or workable etch. Each value is the energy of its equation's right side less the left, so a large positive one is a very unfavourable step. What isn't in square brackets is a gas. Each gas is the one written molecule, though some would condense or form dimers, as those of Al and Ga do strongly. Plane-wave PAW DFT, with no zero-point terms. Learned potentials proposed the structures, r²SCAN+rVV10 converged them, and any other method is a single point on those. RPBE has no dispersion term, so can put a state that dispersion binds, as it does a large adsorbed molecule, far too high. This sort missed our check against the temperatures at which chlorosilanes and TiCl₄ begin to etch fluoride powders, which tests only an order. Over 17 cases, the energy of an atom's whole removal from one flat face in r²SCAN+rVV10 put 28 of 38 like pairs (74%) in the measured order, where the mark was 75% and chance gives 50%. Those cases rest on seven slabs, and no other ligand or sort of surface was tested. With two or more ligands on the atom, one search alone can miss a far lower form. "], "members": [{"member": "1", "note": "[surface] + CH₄ → [vacancy] + FeCl(CH₃) + HCl. HSE06-D3(BJ), RPBE and rev-vdW-DF2 are less sure here. Its own record lists a doubt.", "r²SCAN+rVV10": 4.43, "HSE06-D3(BJ)": 5.48, "rev-vdW-DF2": 3.47, "RPBE": 2.13}, {"member": "2", "note": "[surface] + 2 CH₄ → [vacancy] + Fe(CH₃)₂ + 2 HCl. HSE06-D3(BJ), RPBE and rev-vdW-DF2 are less sure here. Its own record lists a doubt.", "r²SCAN+rVV10": 6.68, "HSE06-D3(BJ)": 7.74, "rev-vdW-DF2": 5.59, "RPBE": 4.26}], "agreement": {"margin": 0.03, "all methods but RPBE": {"on_each_member's_sign": {"agree": 2, "disagree": 0}, "on_each_pair's_order": {"agree": 1, "disagree": 0}}, "all methods": {"on_each_member's_sign": {"agree": 2, "disagree": 0}, "on_each_pair's_order": {"agree": 1, "disagree": 0}}, "HSE06-D3(BJ) against r²SCAN+rVV10": {"on_each_member's_sign": {"agree": 2, "disagree": 0}, "on_each_pair's_order": {"agree": 1, "disagree": 0}, "mean_difference": 1.06, "mean_absolute_difference_as_percent_of_the_mean_size": 19.0, "mean_absolute_difference_in_changes_between_members_as_percent_of_their_mean_size": 0.4}, "rev-vdW-DF2 against r²SCAN+rVV10": {"on_each_member's_sign": {"agree": 2, "disagree": 0}, "on_each_pair's_order": {"agree": 1, "disagree": 0}, "mean_difference": -1.02, "mean_absolute_difference_as_percent_of_the_mean_size": 18.5, "mean_absolute_difference_in_changes_between_members_as_percent_of_their_mean_size": 5.8}, "RPBE against r²SCAN+rVV10": {"on_each_member's_sign": {"agree": 2, "disagree": 0}, "on_each_pair's_order": {"agree": 1, "disagree": 0}, "mean_difference": -2.36, "mean_absolute_difference_as_percent_of_the_mean_size": 42.5, "mean_absolute_difference_in_changes_between_members_as_percent_of_their_mean_size": 5.3}}}, {"quantity": "the energy of the whole removal from the bulk crystal, in eV", "methods_and_checks": ["A model of a step in thermal atomic layer etching. Materials and reagents are varied systematically, so this pair needn't be a known or workable etch. Each value is the energy of its equation's right side less the left, so a large positive one is a very unfavourable step. What isn't in square brackets is a gas. Each gas is the one written molecule, though some would condense or form dimers, as those of Al and Ga do strongly. Plane-wave PAW DFT, with no zero-point terms. Learned potentials proposed the structures, r²SCAN+rVV10 converged them, and any other method is a single point on those. RPBE has no dispersion term, so can put a state that dispersion binds, as it does a large adsorbed molecule, far too high. This sort missed our check against the temperatures at which chlorosilanes and TiCl₄ begin to etch fluoride powders, which tests only an order. Over 17 cases, the energy of an atom's whole removal from one flat face in r²SCAN+rVV10 put 28 of 38 like pairs (74%) in the measured order, where the mark was 75% and chance gives 50%. Those cases rest on seven slabs, and no other ligand or sort of surface was tested. With two or more ligands on the atom, one search alone can miss a far lower form. "], "members": [{"member": "1", "note": "[Fe's share of the crystal] + CH₄ → FeCl(CH₃) + HCl. Its own record lists a doubt.", "r²SCAN+rVV10": 4.18, "HSE06-D3(BJ)": 4.19, "rev-vdW-DF2": 3.84, "RPBE": 2.62}, {"member": "2", "note": "[Fe's share of the crystal] + 2 CH₄ → Fe(CH₃)₂ + 2 HCl. Its own record lists a doubt.", "r²SCAN+rVV10": 6.42, "HSE06-D3(BJ)": 6.45, "rev-vdW-DF2": 5.96, "RPBE": 4.75}], "agreement": {"margin": 0.03, "all methods but RPBE": {"on_each_member's_sign": {"agree": 2, "disagree": 0}, "on_each_pair's_order": {"agree": 1, "disagree": 0}}, "all methods": {"on_each_member's_sign": {"agree": 2, "disagree": 0}, "on_each_pair's_order": {"agree": 1, "disagree": 0}}, "HSE06-D3(BJ) against r²SCAN+rVV10": {"on_each_member's_sign": {"agree": 2, "disagree": 0}, "on_each_pair's_order": {"agree": 1, "disagree": 0}, "mean_difference": 0.02, "mean_absolute_difference_as_percent_of_the_mean_size": 0.4, "mean_absolute_difference_in_changes_between_members_as_percent_of_their_mean_size": 0.9}, "rev-vdW-DF2 against r²SCAN+rVV10": {"on_each_member's_sign": {"agree": 2, "disagree": 0}, "on_each_pair's_order": {"agree": 1, "disagree": 0}, "mean_difference": -0.4, "mean_absolute_difference_as_percent_of_the_mean_size": 7.5, "mean_absolute_difference_in_changes_between_members_as_percent_of_their_mean_size": 5.4}, "RPBE against r²SCAN+rVV10": {"on_each_member's_sign": {"agree": 2, "disagree": 0}, "on_each_pair's_order": {"agree": 1, "disagree": 0}, "mean_difference": -1.61, "mean_absolute_difference_as_percent_of_the_mean_size": 30.5, "mean_absolute_difference_in_changes_between_members_as_percent_of_their_mean_size": 4.9}}}]}